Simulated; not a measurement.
{"formula": "KTlPbS2", "space_group": "C2/m", "property": "electric field gradients and quadrupole couplings", "method": {"name": "r²SCAN+rVV10", "program": "dft", "known_error": "In our tests on 74 crystals, 83 quadrupole couplings of various elements lay typically 10% from the measured ones, and within 25% four times in five, though small ones can be far off."}, "notes": ["The gradients are for atoms at rest. Vzz is the tensor's principal value of largest size. A coupling is the size of eQVzz/h, for the isotope's tabulated quadrupole moment Q (Stone, IAEA, INDC(NDS)-0833, 2021). A site's number counts its element's sites in the structure's order.", "Spin–orbit coupling is left out, which can move the gradients at and beside Tl and Pb. In our tests it moved some heavy elements' by next to nothing, and Bi's in Bi₂Se₃ by over half.", "We haven't compared a gradient at Tl and Pb with measurement, so the known error doesn't cover it."], "caution": "Some of these results are doubtful; see the notes after them.", "structure": {"cell": {"a": 12.714, "b": 6.084, "c": 8.172, "beta": 102.58}, "sites": [["K", "4i", 0.1668, 0, 0.0928], ["Tl", "4i", 0.1689, 0, 0.5338], ["Pb", "4i", 0.5261, 0, 0.7776], ["S", "4i", -0.0271, 0, 0.264], ["S", "4i", 0.353, 0, 0.9044]], "relaxed_in": "r²SCAN+rVV10", "starting_structure": "a calculated one from the Alexandria database"}, "values": {"sites": {"K": {"Vzz_1e21_V_per_m2": 2.24, "asymmetry": 0.89, "Vzz_axis": "at 87° to its shortest bond (to S)", "isotope": "39K", "quadrupole_coupling_size_MHz": 3.27, "highest_NQR_line_MHz": 1.84}, "Tl": {"Vzz_1e21_V_per_m2": -43.2, "asymmetry": 1.0}, "Pb": {"Vzz_1e21_V_per_m2": -30.8, "asymmetry": 0.66}, "S1": {"Vzz_1e21_V_per_m2": -4.59, "asymmetry": 0.29, "isotope": "33S", "quadrupole_coupling_size_MHz": 7.7, "highest_NQR_line_MHz": 3.9}, "S2": {"Vzz_1e21_V_per_m2": -9.36, "asymmetry": 0.24, "isotope": "33S", "quadrupole_coupling_size_MHz": 15.7, "highest_NQR_line_MHz": 7.93}}}, "ground_state": {"method": "r²SCAN+rVV10", "program": "dft", "energy_above_hull_meV_per_atom": 94, "magnetic_order": "none"}, "notes_on_the_results": {"notes": ["Where the asymmetry is near 1, Vzz's sign and axis say little.", "The remaining notes are on the crystal's structure and ground state.", "The crystal's relaxation moved far from the starting structure.", "Spin–orbit coupling narrows the gap in r²SCAN+rVV10 little, if at all. In our tests on such compounds of Pb, Bi or Po, that gap was typically 20 to 30% narrower than HSE06's, which may itself be too wide."]}, "run_times": {"this_property": ["r²SCAN+rVV10 single point with electric field gradients (10 atoms, 120 k-points): 15 s on 4 vCPUs (AMD EPYC)."]}}